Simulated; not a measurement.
{"formula": "SrHg3", "space_group": "P6_3/mmc", "property": "electron–phonon coupling and superconductivity", "method": {"name": "Harmonic phonons and their coupling to the electrons by linear response in r²SCAN, without spin–orbit coupling, and then the isotropic Eliashberg equations, with an assumed μ* of 0.13, the conventional value (arXiv:cond-mat/9604124), which we take at the phonons' root mean square energy", "program": "dft", "known_error": "In our tests on 39 superconductors it gave 0.3 to 5.5 times the measured transition temperature, and typically 1.3 times, on 20 its λ was typically 1.5 times the value inferred from experiment, and a few metals that hardly superconduct, or don't, got transitions of up to 12 K."}, "notes": ["The mesh of phonons stands for a supercell 14 Å wide. The electrons' smearing of 0.4 eV, with which the phonons were calculated, can hide a weak charge-density wave. For the sums over the Fermi surface, the phonons and their coupling were interpolated onto a much denser mesh.", "Spin–orbit coupling is left out, which may matter with Hg.", "Our own script gets the gap at 0 K, which is Δ and not 2Δ, from the isotropic transition by Mitrović's fit, the coherence length from that gap, and the penetration depth from λ and the plasma energy, as means over directions for a crystal without defects."], "caution": "Some of these results are doubtful; see the notes after them.", "structure": {"cell": {"a": 7.013, "c": 5.124}, "sites": [["Sr", "2c", "1/3", "2/3", 0.25], ["Hg", "6h", 0.8453, 0.6906, 0.25]], "relaxed_in": "r²SCAN", "starting_structure": "a calculated one from the Materials Project"}, "values": {"electron_phonon_coupling_lambda": 0.98, "lambda_by_the_element_that_moves": {"Sr": 0.12, "Hg": 0.86}, "three_lowest_branches_share_of_lambda_percent": 39, "most_strongly_coupled_share_of_the_zone_that_gives_half_of_lambda_percent": 43, "superconducting_temperature_K": 2.5, "superconducting_temperature_at_other_mu_star_K": {"0.10": 3.1, "0.16": 2.1}, "superconducting_temperature_anisotropic_K": 2.6, "superconducting_temperature_by_mcmillans_formula_K": 2.7, "superconducting_temperature_by_allen_and_dynes_formula_K": 2.8, "superconducting_gap_meV": 0.42, "gap_spread_percent": 26, "london_penetration_depth_nm": 52, "coherence_length_nm": 190, "sommerfeld_coefficient_with_phonon_enhancement_mJ_per_K2_per_mol_of_formula_units": 9.8, "states_of_both_spins_at_fermi_level_per_eV_per_atom": 0.52, "plasma_energy_eV": 5.3, "root_mean_square_fermi_speed_1e6_m_per_s": 0.75, "coupling_weighted_logarithmic_mean_phonon_energy_meV": 4.0, "coupling_weighted_root_mean_square_phonon_energy_meV": 5.6, "lambda_times_mean_square_phonon_energy_meV2": 31, "phonon_energy_below_which_half_of_lambda_lies_meV": 4.3, "highest_phonon_energy_meV": 14}, "ground_state": {"method": "r²SCAN", "program": "dft", "energy_above_hull_meV_per_atom": 0, "magnetic_order": "none"}, "notes_on_the_results": {"notes": ["A separate calculation in PBEsol, with spin–orbit coupling, found an imaginary harmonic phonon, of 0.7i meV. That instability is slight enough to be an error of the meshes or the functional, but it makes these values less sure.", "The anisotropic transition temperature is from equations that let the gap vary over the Fermi surface, and follow the density of states away from the Fermi level. At a quarter of that temperature, the middle 90% of the states at the Fermi level have gaps of 0.38 to 0.49 meV, a spread of 26% of their mean.", "With an eighth of the points on the mesh for the Fermi surface, λ comes out within 1%, and the transition within 0.1 K. The full mesh's density of states is within 3% of the converged one. The phonons' own mesh wasn't refined. At q = (0, 0, 0.5) and q = (0.5, 0, 0.5) in the reciprocal axes of the cell that is given, where a distortion would double the primitive cell, the phonons are merely interpolated, so an instability there could be missed."]}, "run_times": {"this_property": ["r²SCAN single point, 2 runs (8 atoms): 4 s (80 k-points) and 8 s (490 k-points) on 4 vCPUs (AMD EPYC).", "r²SCAN relaxation (8 atoms, 216 k-points, 4 steps): 10 s on 4 vCPUs (AMD EPYC).", "r²SCAN DFPT electron–phonon coupling with its ground state, Boltzmann resistivity and Eliashberg equations (8 atoms, 96 k-points, 12-point q-mesh, 2,592-point fine k- and q-mesh): 5.9 min on 60 vCPUs (Intel Xeon).", "Together these used 6.0 vCPU-hours."]}}